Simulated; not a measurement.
{"formula": "GeSeS", "space_group": "P2_1/c", "property": "point defect", "of": {"defect": "Al on Ge's site"}, "method": {"name": "r²SCAN+rVV10 supercell at one k-point, searched from several starting structures in PBEsol, corrected for its size, and set against HSE06's band edges", "program": "VASP 6.6.1, with our DFT code for the band edges and the permittivity, and pydefect 0.10.1 for the correction", "known_error": "Twenty-four acceptors' levels were 0.26 eV from measured ones on average, and mostly too deep, and localised holes were up to 0.8 eV too deep; formation energies were 0.5 eV off for Schottky and Frenkel pairs, nearly all in halides, and a like calculation of neutral oxygen vacancies was 0.8 eV off."}, "notes": ["Charges from +1 to −1 were calculated, in a supercell of 48 atoms whose images lie 11.5 Å apart. There, at one mean-value k-point, away from Γ, VASP relaxed eleven defect structures with PBEsol, and then, with r²SCAN+rVV10, the best at each charge that the defect held. A relaxation stops, often at its first step in the second functional, once it is predicted to gain under 4 meV more in the first or 8 meV in the second, and that gain is counted. One that runs out of steps may have up to 50 meV left. The size correction (after Kumagai and Oba) uses a static permittivity of 5.7 to 8.2 by axis.", "The remaining notes are on the crystal's structure and ground state.", "The gap in r²SCAN+rVV10 is typically 20 to 30% too narrow, by our tests."], "caution": "Some of these results are doubtful; see the notes after them.", "values": {"host_band_gap_eV": 2.61, "stable_charges": [0, -1], "further_charges_may_be_stable": true, "transition_levels": [{"charges": "0/-1", "above_valence_band_eV": 0.77, "below_conduction_band_eV": 1.84, "kind": "hole localised at the defect"}], "formation_energy_with_fermi_level_at_valence_band_top_eV": {"0": 1.15, "-1": 1.91}, "formation_energy_with_fermi_level_in_mid_gap_eV": 0.61, "growth_for_these_energies": {"favours_the_defect": "most", "chemical_potentials_from_elements_at_0_K_eV": {"Al": -2.93, "Ge": -0.9}, "in_equilibrium_with": ["the phases into which the crystal would decompose, in its place", "elemental Se", "solid GeS₂ from the Materials Project", "solid GeSe₂ from the Materials Project", "solid Al₂S₃ from the Materials Project"]}, "unpaired_electrons": {"0": 1, "-1": 0}, "capture_of_a_carrier": {"charge_before": 0, "captures": "electron", "zero_phonon_line_eV": 1.84, "relaxation_energy_eV": 0.5, "mean_phonon_energy_meV": 28, "huang_rhys_factor": 18.1, "classical_barrier_to_nonradiative_capture_eV": 0.89, "emission_peak_if_radiative_eV": 1.34, "emission_width_at_300_K_eV": 0.4}}, "structure": {"cell": {"a": 6.207, "b": 8.434, "c": 5.989, "beta": 99.86}, "sites": [["Ge", "4e", 0.1269, 0.1388, 0.1275], ["Se", "4e", 0.2529, 0.6076, 0.5073], ["S", "4e", 0.2533, 0.1385, 0.4985]], "relaxed_in": "r²SCAN+rVV10", "starting_structure": "a calculated one, made by putting other elements into a structure from the Materials Project or the Crystallography Open Database and relaxing it with the learned potential PET-OMat"}, "ground_state": {"method": "r²SCAN+rVV10", "program": "our DFT code", "energy_above_hull_meV_per_atom": 7, "magnetic_order": "none"}, "notes_on_the_results": {"notes": ["Aligned by the mean electrostatic potential, HSE06's valence-band top lies 0.32 eV below r²SCAN+rVV10's, and its conduction-band bottom 0.32 eV above r²SCAN+rVV10's, whose gap is 1.97 eV with the supercell's settings. Unless it is said below, a deep level stays put while those edges move, so its depth changes by that edge's shift.", "At the level (0/−1) the hole is localised on a single Se (one with 1 Al and 1 Ge neighbours). Its energy is taken from the orbital that it empties, in the distorted cell with that orbital filled, since r²SCAN would spread it out, and moves with the valence-band top from r²SCAN to HSE06. It isn't known whether the defect can turn positive, since no starting structure put a second hole into the first one's distortion.", "At a charge of −1, it has 2 S at 2.24 Å and 2 Se at 2.40 Å, where Ge had 2 S at 2.23 Å and 2 Se at 2.37 Å. At a charge of 0 the defect has the localised hole. 61% of its orbital is on one Se, with 15% on one S nearby. The Se's bond to Ge, of 2.34 Å, lengthens by 0.07 Å, and its bond to Al, of 2.40 Å, lengthens by 0.08 Å. The Se moves 0.46 Å relative to those neighbours.", "These energies put the crystal 7 meV per atom above its competing phases of other formulas, which is within the functional's error, so it is taken as level with them, which narrows the chemical potentials' range or fixes them.", "At a charge of 0 the defect can capture an electron from the conduction-band bottom, which frees 1.84 eV. The atoms then move, by 6.0 amu^½ Å in mass-weighted distance, and give 0.50 eV to phonons, so the emission peaks at 1.34 eV. Of that relaxation, 0.08 eV is the correction for the cell's size, mostly for the ions' polarisation beyond it. The motion and its forces are only those within the cell. By the forces that set off that motion, the phonons' mean energy is 28 meV, and so the Huang–Rhys factor is 18. That makes the band 0.28 eV wide at half its height in the cold, and 0.40 eV at 300 K. The two states' parabolas cross 0.89 eV up, which is the classical barrier to capture without light. Any error in HSE06's gap passes into these energies. Stiff modes rule the phonons' mean energy, so the Huang–Rhys factor is a lower bound. In our tests in GaN, this method's emission peaks were 0.15 to 0.9 eV too low.", "With the Fermi level less than 0.70 eV below the conduction-band bottom its energy is below zero, so it would form until it had pushed the Fermi level back.", "Only the nearest neighbours are listed, so longer bonds may be left out. HSE06 often makes so wide a gap too narrow, by a few tenths of an eV or, in the widest, by over 2 eV, so levels may lie further from one edge or both than is given, and one just inside the true gap may be missed. The edges' error also passes into the formation energies of charged states, and of those with a shallow or localised carrier."]}, "run_times": {"this_property": ["Our DFT code, r²SCAN single point, 2 runs (12 atoms): 9 s (36 k-points) and 17 s (126 k-points) on 4 vCPUs (AMD EPYC).", "Our DFT code, r²SCAN single point with band energies, 2 runs (12 atoms, 36 k-points): 8 s (bands at 56 k-points) and 12 s (bands at 95 k-points) on 16 vCPUs (AMD EPYC).", "Our DFT code, r²SCAN single point with band energies, 3 runs (12 atoms): from 13 s (36 k-points, bands at 30 k-points) to 17 s (60 k-points, bands at 4 k-points) on 4 vCPUs (AMD EPYC), summing to 46 s.", "Our DFT code, HSE06 single point with band energies (12 atoms, 45 k-points, bands at 6 k-points): 2.6 min on 16 vCPUs (AMD EPYC).", "Our DFT code, r²SCAN DFPT Γ-point phonons, permittivity and Born charges with their ground state (12 atoms, 60 k-points, further k-points of its own for the field's response): 53 s on 16 vCPUs (AMD EPYC).", "pydefect, finite-size charge corrections, 19 runs: 2 to 3 s each on 4 vCPUs (AMD EPYC), summing to 45 s.", "Its runs, timed or not, include those on the perfect crystal, and any on an element, but not those behind its hull of competing phases."]}}